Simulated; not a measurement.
{"formula": "Cs5Np2F12", "space_group": "C2/m", "property": "relaxed structure and formation energy", "method": {"name": "r²SCAN", "program": "dft", "known_error": "On compounds of Pa to Cm in our tests, with or without rVV10, it missed over 50 measured formation enthalpies by 0.07 to 0.08 eV per atom and 147 volumes by 2.2% on average. Its competing phases and elements may have used any of our builds."}, "notes": ["A learned potential took the relaxation's first steps, and DFT finished it. No distortion of lower symmetry was looked for, except any that an order of spins or orbitals brings, so the crystal may be unstable against one.", "In our tests the cohesive energies of Th to Cm missed by up to 1 eV per atom.", "A label such as Cs1 counts that element's sites, in the structure's order.", "The formation energy is relative to bcc Cs, α-Np and F₂ molecules.", "Our list of phases has no other structure of this formula, so none was compared.", "A partly filled 5f shell has several states in r²SCAN, and a calculation can end in one that is up to 0.1 eV per atom above the lowest, with another gap and another ranking of the magnetic orders.", "The moments on neptunium are the spins alone, without the orbital moment, which opposes the spin and is usually as large or larger. The real moments on neptunium, and their order, may be quite different, or they may vanish.", "Neptunium has no stable isotope, so this crystal is radioactive.", "r²SCAN can give a metal moments that are too large, or that the real one lacks, and can choose the wrong order."], "caution": "Some of these results are doubtful; see the notes after them.", "values": {"formation_energy_eV_per_atom": -3.502, "energy_above_hull_meV_per_atom": 13, "cohesive_energy_eV_per_atom": 4.7, "band_gap_eV": 0.0, "states_at_fermi_level_per_eV_per_atom": 0.46, "unenhanced_sommerfeld_coefficient_mJ_per_K2_per_mol_of_atoms": 1.09, "density_g_per_cm3": 5.44, "volume_Å3_per_atom": 21.97, "magnetic_order": "ferromagnetic", "kind_of_order_is_decided_in_this_method": false, "net_moment_μB_per_formula_unit": 7.0, "formation_energy_with_spin_orbit_eV_per_atom": -3.49, "band_gap_with_spin_orbit_eV": 0.0, "states_at_fermi_level_with_spin_orbit_per_eV_per_atom": 0.48, "dimensions_of_bonding": 3, "is_polar": false, "nearest_neighbours_Å": {"Np–F": 2.28, "Cs–F": 2.78}, "neighbours": {"Cs1": "6 F (2 at 2.78 and 4 at 3.17 Å, the nearest two 180° apart)", "Cs2": "10 F at 2.86 to 3.40 Å", "Cs3": "9 F (7 at 2.84 to 3.31 and 2 at 3.80 Å) and 1 Cs at 3.69 Å", "Np": "8 F at 2.28 to 2.40 Å", "F1 and F2": "2 Np at 2.38 to 2.40 Å (117 to 118° apart) and 2 Cs at 2.78 to 3.02 Å", "F3": "1 Np at 2.33 Å and 5 Cs at 3.12 to 3.40 Å", "F4": "1 Np at 2.28 Å and 4 Cs (3 at 3.01 to 3.16 and 1 at 3.80 Å)"}, "lowest_mixture_of_other_formulas": [{"formula": "Cs3NpF7", "space_group": "Cm", "share_of_atoms": 0.579, "formation_energy_eV_per_atom": -3.499, "structure_is_from": "Alexandria"}, {"formula": "CsF", "space_group": "Fm-3m", "share_of_atoms": 0.21, "formation_energy_eV_per_atom": -2.856, "structure_is_from": "the Materials Project"}, {"formula": "NpF3", "space_group": "P6_3cm", "share_of_atoms": 0.21, "formation_energy_eV_per_atom": -4.219, "structure_is_by_analogy": true}], "energy_above_that_mixture_meV_per_atom": 13}, "structure": {"cell": {"a": 14.262, "b": 8.179, "c": 7.998, "beta": 116.49}, "sites": [["Cs", "2a", 0, 0, 0], ["Cs", "4i", 0.2437, 0, 0.4538], ["Cs", "4i", 0.3538, 0, 0.9685], ["Np", "4h", 0, 0.2491, 0.5], ["F", "4i", 0.0137, 0, 0.3576], ["F", "4i", 0.4143, 0, 0.3582], ["F", "8j", 0.0604, 0.3004, 0.2784], ["F", "8j", 0.1728, 0.2009, 0.6913]], "relaxed_in": "r²SCAN", "before_relaxation": {"source": "a calculated one from the Alexandria database", "space_group": "C2/m", "cell": {"a": 14.352, "b": 8.316, "c": 7.553, "beta": 107.04}, "sites": [["Cs", "2a", 0, 0, 0], ["Cs", "4i", 0.2454, 0, 0.438], ["Cs", "4i", 0.3303, 0, 0.9577], ["Np", "4h", 0, 0.2507, 0.5], ["F", "4i", 0.0401, 0, 0.3791], ["F", "4i", 0.4329, 0, 0.3506], ["F", "8j", 0.0943, 0.2937, 0.3028], ["F", "8j", 0.1455, 0.2028, 0.7234]]}}, "notes_on_the_results": {"notes": ["The values with spin–orbit coupling rest on a further run, with no atom moved and the spins started along c. All the others leave it out. With Pa to Cm we haven't tested the coupling's effect on the formation energy against measurement, and it can differ much between functionals and between programs. The coupling's change in the states at the Fermi level is only rough, above all near a band's edge, since its tetrahedra aren't corrected for the bands' curvature.", "The hull is built from a list of measured and predicted phases of these elements, in the same method. Most of those were relaxed by a learned potential and then loosely by DFT, which in a few left the potential's cell as it was. Where a further search of such a phase's structure and magnetic order ended lower and lowers the hull, that result counts.", "The states at the Fermi level are averaged over about 0.1 eV. Its bands overlap so little that this average may be what gives it most of them, so they and the Sommerfeld coefficient are only rough.", "The crystal's relaxation moved far from the starting structure.", "Through its 8 F, Np shares edges with 2 Np. That count leaves out Cs.", "The magnetic order is undecided, since an order that lay near or below parallel spins in rougher runs has no final run on this structure.", "A distortion to a lower symmetry shifts atoms by up to 0.02 Å, which is averaged out in the structure that is given.", "Any gap is under 0.05 eV, as the valence and conduction bands touch or nearly do. They are at most 0.03 eV apart. r²SCAN puts the filled 5f levels of neptunium too high and the empty ones too low, which can close a gap, and then makes its magnetic order unreliable. Such salts are usually insulators, so the real crystal may well have a gap."]}, "run_times": {"relaxation_and_ground_state": ["The learned potential PET-OMat, first guess at the structure, which DFT may not use (19 atoms): 7 s on 4 vCPUs (AMD EPYC).", "r²SCAN single point (19 atoms, 24 k-points, spin-polarised): 2.2 min on 4 vCPUs (Intel Xeon).", "r²SCAN single point, 30 runs (spin-polarised): from 15 s (19 atoms, 80 k-points, light settings) to 15 min (38 atoms, 120 k-points) on 16 vCPUs, summing to 79 min.", "r²SCAN relaxation, 6 runs (spin-polarised): from 2.8 min (19 atoms, 120 k-points, 2 steps) to 24 min (38 atoms, 60 k-points, 6 steps) on 16 vCPUs (Intel Xeon), summing to 87 min.", "r²SCAN single point with band energies, 2 runs (19 atoms, 240 k-points, spin-polarised): 5.9 min (bands at 314 k-points) and 6.2 min (bands at 7 k-points) on 16 vCPUs (Intel Xeon).", "r²SCAN single point with density of states (19 atoms, 48 k-points, 384-point k-mesh for the density of states, spin-polarised): 1.8 min on 16 vCPUs (Intel Xeon).", "r²SCAN+SOC single point with density of states (19 atoms, 48 k-points, 384-point k-mesh for the density of states): 20 min on 16 vCPUs (Intel Xeon).", "Together these used 53 vCPU-hours."]}}